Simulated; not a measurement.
{"formula": "Cs3K2OsO6", "space_group": "C2/m", "property": "magnetic ground state among collinear orders", "method": {"name": "r²SCAN", "program": "dft", "known_error": "On oxides and halides that come out as metals without a U in our tests, it told rightly whether a magnet has a net moment or is an antiferromagnet in 25 of 44, and gave moments to 32 of 38 that have no magnetic order. Its competing phases and elements may have used any of our builds. Put on one zero, their energies agreed within 0.13 meV per atom in nine of ten, but about one magnetic run in fifty ended in another state."}, "notes": ["The moments are spins alone, and a site's is that within a sphere whose radius is about 0.4 of its atom's shortest bond. That holds only a third to three quarters of a 4d or 5d ion's spin.", "A label such as O1 counts that element's sites, in the structure's order.", "The values with spin–orbit coupling rest on a further run, with no atom moved and the spins started along c. All the others leave it out.", "The polarisation is averaged over about 0.1 eV.", "Without a U, r²SCAN can turn an insulating oxide or halide with moments into a metal.", "The magnetic orders were compared without spin–orbit coupling, which is strong on Os, and can change which is lowest.", "r²SCAN can give a metal moments that are too large, or that the real one lacks, and can choose the wrong order."], "caution": "Some of these results are doubtful; see the notes after them.", "values": {"magnetic_order": "ferromagnetic", "kind_of_order_is_decided_in_this_method": false, "net_moment_μB_per_formula_unit": 1.0, "magnetisation_T": 0.05, "site_moments_μB": {"Os": 0.43, "O1": 0.06, "O2": 0.03}, "spin_polarisation_at_fermi_level_percent": 100, "whole_band_gap_of_the_insulating_spin_eV": 1.92, "with_spin_orbit": {"sizes_of_spin_moments_μB": {"Os": 0.4}, "net_spin_moment_μB_per_formula_unit": 0.93}, "without_it_on_the_same_k_points": {"sizes_of_spin_moments_μB": {"Os": 0.43}, "net_spin_moment_μB_per_formula_unit": 1.0}, "list_of_orders": [{"order": "parallel spins", "energy_meV_per_magnetic_atom": 0}, {"order": "spins opposed in 2/3 of the Os–Os pairs at 6.53 Å and none at 6.68 Å", "energy_meV_per_magnetic_atom": 0.3}, {"order": "spins opposed in 2/3 of the Os–Os pairs at 6.53 Å and all at 6.68 Å", "energy_meV_per_magnetic_atom": 0.9}, {"order": "spins opposed in none of the Os–Os pairs at 6.53 Å and all at 6.68 Å", "energy_meV_per_magnetic_atom": 2.7}]}, "structure": {"cell": {"a": 6.53, "b": 11.301, "c": 6.679, "beta": 108.57}, "sites": [["Cs", "2a", 0, 0, 0], ["Cs", "4g", 0, 0.3295, 0], ["K", "4h", 0, 0.1659, 0.5], ["Os", "2d", 0, 0.5, 0.5], ["O", "4i", 0.3202, 0, 0.6809], ["O", "8j", 0.1773, 0.3804, 0.668]], "relaxed_in": "r²SCAN", "starting_structure": "a calculated one from the Alexandria database"}, "ground_state": {"method": "r²SCAN", "program": "dft", "energy_above_hull_meV_per_atom": 12}, "notes_on_the_results": {"notes": ["By their coarse meshes of k-points, the list's energies can be several meV off.", "The magnetic order is undecided, since the lowest states are too close to rank with confidence. One of them has opposed spins and no net moment, and the values are for another.", "This is the lowest state found from seven collinear starts. The list's distances and energies, per Os, are from rougher runs with fewer k-points, on the structure relaxed from parallel spins. With the full k-points, and relaxed only where that promised a gain, the best other state lies 0.1 meV per Os higher. The list leaves out the state without moments, which lies at +128.", "It is a half-metal, with its gap in the minority spin.", "Spin–orbit coupling takes the ground state's density of states at the Fermi level from 0.28 to 0.34 per eV per atom."]}}